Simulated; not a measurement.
{"formula": "SrRhZnSn2", "space_group": "P4/nmm", "property": "Bader charges", "method": {"name": "r²SCAN, with Bader's analysis of the density", "program": "our DFT code", "known_error": "In our tests on over 100 crystals, our DFT code's and VASP's mean charges of an element differed by 0.01 e in the median, and by about 0.3 e at most, in perchlorates, where our DFT code's match a calculation with all the electrons."}, "notes": ["Sites are numbered by element in the order of the structure's list, and are given only where an element's atoms differ by 0.05 e or more.", "A Bader charge is not an oxidation state: in a salt it's usually smaller, and in an alloy it also counts how the atoms share the space.", "Our own script averages the atoms' charges, and gives any maximum of the density on a bond between two like atoms of a non-metal or metalloid to those atoms.", "Electrons between the atoms, as in an electride, count as an atom's unless the density has a maximum there.", "The values leave out spin–orbit coupling."], "structure": {"origin_choice": 2, "cell": {"a": 4.607, "c": 10.963}, "sites": [["Sr", "2c", 0.25, 0.25, 0.2499], ["Rh", "2c", 0.25, 0.25, 0.6188], ["Zn", "2a", 0.75, 0.25, 0], ["Sn", "2b", 0.75, 0.25, 0.5], ["Sn", "2c", 0.25, 0.25, 0.8564]], "relaxed_in": "r²SCAN", "starting_structure": "a calculated one from the Open Quantum Materials Database"}, "values": {"mean_charges_e": {"Sr": 1.41, "Rh": -1.11, "Zn": -0.09, "Sn": -0.11}, "charges_of_unlike_sites_e": {"Sn1": 0.3, "Sn2": -0.51}, "mean_basin_volumes_Å3": {"Sr": 19.7, "Rh": 24.6, "Zn": 19.9, "Sn": 26.1}}, "ground_state": {"method": "r²SCAN", "program": "our DFT code", "energy_above_hull_meV_per_atom": 40, "magnetic_order": "none"}, "run_times": {"this_property": ["Our DFT code, r²SCAN single point with Bader charges (10 atoms, 384 k-points): 29 s on 4 vCPUs (AMD EPYC)."]}}